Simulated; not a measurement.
{"fragment": "HCl", "formula": "HCl", "covered_by": "P*, 8 in the cell, or 7.9 a nm²", "face": "RhAl(110)", "about": "Part of a network of reactions for the thermal atomic layer deposition of RhAl on itself. The slab was cut from the crystal at rev-vdW-DF2's lattice (a = 2.990 Å), and is 6.4 Å thick, with its lowest 50% of atoms held and Al and Rh outermost. In rev-vdW-DF2 it had the lowest surface energy of 8 endings of 5 low-index faces that aren't polar, each in its smallest cell, at chemical potentials midway between those of the film's equilibria with its two neighbouring solids. In rev-vdW-DF2's tests of this slab with Cl, CO and an adatom, a finer k-mesh than the energies' moved an energy of adsorption by up to 0.04 eV (2.3%), a wider cell (where the site was the same) by 0.009 eV (0.5%), and more held layers by 0.06 eV (3.7%), where the percentages are of those energies' mean size.", "method": "Plane-wave PAW DFT in our DFT code. rev-vdW-DF2 made the structures and vibrations, from starts that learned potentials proposed, and r²SCAN+rVV10, optB88-vdW and RPBE are single points on those structures. optB88-vdW is close kin to rev-vdW-DF2, so their agreement shows little. RPBE has no dispersion, so it binds large fragments too weakly, to the slab and to each other. A star marks what is adsorbed. Energies are electronic, with no zero-point energy unless they say so. PET-MAD ran with D3 dispersion. The slab is Al32Rh32, with its lowest 32 atoms held, in a cell of 1.01 nm² by 22.5 Å, with a dipole correction. Its k-mesh is 2×2 shifted for structures and 3×3 for energies, which are extrapolated from a Gaussian smearing of 0.2 eV. Each energy had a search for lower electronic states. rev-vdW-DF2's also tested for a magnet, and the other methods have spin only where it found one. In a bond or a structure the slab's atoms are marked (s) and the layer's (l), and z is from the slab's highest atom under the layer alone. Atoms count as bonded within 1.22 times the sum of their covalent radii plus 0.1 Å, and hollows of different stacking aren't told apart. Wavenumbers are with the slab held still, so by the reduced mass the stretch of a bond to one of its atoms is too low, by up to about half where that atom is much the lighter. The layer is held still too, so the stretch of a heavy atom's bond to one of its light atoms can be several times too low. The layer serves as the surface. Its atoms stay near their places in the lowest arrangement found in which all touch the slab, and none of the slab's moves by over about 1.8 Å. Each energy is taken against that layer alone. Whatever the equation names is added to the whole layer. Whether such a layer would form, or last at a process's temperature, isn't tested here.", "the_layer_alone_in_rev-vdW-DF2": {"copies_by_their_bonds": {"P to 2 Al and 1 Rh": 4, "P to 1 Al and 1 Rh": 4}, "contacts_of_bonding_length_between_copies": {"P–P": 8}}, "known_errors": ["Against 9 binding energies of H, O and small molecules on Ru, Rh and Ir, derived from measurements, the mean absolute error was 0.33 eV (29% of the mean size) in rev-vdW-DF2, 0.49 (43%) in r²SCAN+rVV10, 0.33 (29%) in optB88-vdW and 0.29 (25%) in RPBE. In rev-vdW-DF2, all of them were too strong. RPBE's error is mostly that of NH₃ and two alkanes, which it binds too weakly or not at all. In rev-vdW-DF2, 7 differences between them of over 0.2 eV (0.61 on average) were 25% off, and 100% had the right sign. So rev-vdW-DF2 missed our pass mark (0.2 eV and 25%, with differences under 50% off and 85% right in sign). Trends between faces are barely tested. No measured case had a halogen, a precursor or a large ligand, or was on Mo or a compound.", "That check is of clean faces. Among spectators only two values were checked, water's binding among O on Ru and CO's barrier to burning among O on Rh (with 0.44 of a layer, against the measured 0.5), and the mean absolute error was 0.18 eV (20% of the mean size) in rev-vdW-DF2, 0.33 (37%) in r²SCAN+rVV10, 0.18 (21%) in optB88-vdW and 0.27 (30%) in RPBE. These are too few for a pass.", "A lower arrangement may exist. A fragment that is no step's reactant has seldom had such a start.", "Of 161 random states and tops on covered faces, a search twice as long from another seed found one lower by over 0.1 eV for 29 (18%), by 1.12 eV at most, and only a higher one for 25. It found one for 1 of the 2 that had none.", "In 14 random cases with no spin in the narrower cells, VASP's r²SCAN+rVV10 gave the saddles' heights over their two ends within 0.008 eV of this program's on average (1.0% of their mean size), and 0.04 eV at worst."], "search": "The learned potential PET-MAD relaxed 32 starts, and then 16 changes to the lowest. Another learned potential relaxed the lowest again, with more starts. DFT relaxed 3 of the proposed structures.", "reaction": "HCl(g) → HCl*", "its_energy_eV": {"covered": {"rev-vdW-DF2": -0.39, "r²SCAN+rVV10": -0.4, "optB88-vdW": -0.43, "RPBE": 0.06, "range": "0.49 eV, 153% of their mean size (0.04 eV without RPBE)", "signs": "differ, but only by RPBE's"}}, "in_rev-vdW-DF2": {"bonded": "no bond to the slab", "bonds_to_the_slab_Å": "none, and the nearest contact is 2.25 Å", "own_bonds_Å": {"Cl1–H2": 1.34}, "bader_charge_e": -0.09, "bader_charges_e": {"Cl1": -0.38, "H2": 0.29}, "work_function_eV": {"the_layer_alone": 5.0, "with_it": 5.07}, "wavenumbers_cm-1": "45 55 97 407 526 2203", "structure_Å": "Cl1 0.00 0.00 3.18; H2 -1.27 0.42 3.06"}, "notes": ["So that value says nothing of the layer's effect, and isn't given."], "run_times": ["a search for a fragment's layers with the learned potential PET-MAD (82 atoms): 1,605 s on 16 vCPUs (AMD EPYC).", "anneals by molecular dynamics, and relaxations with a learned potential, and not DFT (72 atoms): 125 s on one shared H100.", "relaxations with a learned potential, and not DFT, 2 runs (72 to 74 atoms): 2 to 18 s each on one shared H100.", "rev-vdW-DF2 relaxation of a slab in our DFT code, 7 runs (72 to 74 atoms): 60 to 238 s each on 16 vCPUs (AMD EPYC, Intel Xeon).", "rev-vdW-DF2 single point on a slab in our DFT code, with a search for lower electronic states, 3 runs (72 to 74 atoms): 21 to 274 s each on 16 vCPUs (AMD EPYC, Intel Xeon).", "a search for a fragment's poses with the learned potential PET-MAD (74 atoms): 147 s on 16 vCPUs (Intel Xeon).", "r²SCAN+rVV10 single point on a slab in our DFT code, with a search for lower electronic states, 2 runs (72 to 74 atoms): 107 to 349 s each on 16 vCPUs (AMD EPYC, Intel Xeon).", "optB88-vdW single point on a slab in our DFT code, with a search for lower electronic states, 2 runs (72 to 74 atoms): 33 s each on 16 vCPUs (AMD EPYC).", "RPBE single point on a slab in our DFT code, with a search for lower electronic states, 2 runs (72 to 74 atoms): 27 to 53 s each on 16 vCPUs (AMD EPYC, Intel Xeon).", "rev-vdW-DF2 force constants of an adsorbate by finite differences in our DFT code (74 atoms): 126 s on 16 vCPUs (Intel Xeon)."]}